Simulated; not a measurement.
{"material": "KNbO₃/PbTiO₃ on KTaO₃(001)", "family": "junctions of perovskite oxides", "design": {"substrate": "KTaO3", "face": "001", "first": "KNbO3", "second": "PbTiO3"}, "junction": "KNbO₃/PbTiO₃ on KTaO₃(001)", "structure": "perovskite", "substrate": "KTaO₃", "face": "(001)", "method": {"program": "dft", "version": "0.2.0 for most permittivities and relaxations of superlattices", "settings": "PAW at 520 eV. Each layer is relaxed in r²SCAN as a strained bulk crystal. Its band edges are those of a dielectric-dependent hybrid, which is PBE0 with its share of exact exchange set once to the inverse of the layer's electronic permittivity in r²SCAN. r²SCAN adds the shifts from a finer k-mesh and from spin–orbit coupling. The potentials at the atoms of an r²SCAN superlattice line up the two layers, whose middles are held while the interfaces relax, and the barriers are the mean of its two interfaces'."}, "check_against_measurements": {"summary": "The barrier for holes was compared with five measured junctions (Schafranek et al., 2011; Treske et al., 2015; Baniecki et al., 2017; Kim et al., 2019; Hoffmann et al., 2026), which are too few for a verdict. Two of the five are photoemission values that their authors think 0.3 and 0.4 eV too small, and two more junctions were left out since laboratories disagree. Its mean error was 0.58 eV in a value, more than the measured values' mean size of 0.34 eV, and 0.43 eV in a change between two junctions, which beats predicting no change (0.73 eV) only through one of the five. Two barriers calculated as 1.1 eV were measured as 0.16 and 0.30 eV, and one calculated as −0.54 eV as 0.15 eV. HSE06, which hadn't been chosen beforehand, did better on the same five, with 0.37 eV in a value and 0.16 eV in a change. The barrier for electrons did worse than predicting no change, with a mean error of 1.2 eV on six junctions, whose values were derived from valence offsets and gaps, or from tunnelling fits that their authors call underestimates (Kim et al., 2017 and 2019; Cho et al., 2021). Alloys and the gaps are unchecked.", "properties": {"barrier for holes": {"bar": "missed, with too few cases, an error in a change of 0.43 eV, against a bar of 0.35 and 0.73 for predicting no change, and an error in a value of 0.58 eV, against a bar of 0.17", "least_change_taken_as_resolved": "0.75 eV"}}, "failed": {"barrier for electrons": "an error in a change of 0.83 eV, against a bar of 0.13 and 0.27 for predicting no change"}}, "warnings": "An alloy is one small ordered cell, the interfaces are undoped, and the atoms don't vibrate. Whether a layer could be grown, or would relax its strain, separate or take another structure, is untested. Each bulk layer keeps a centre of inversion, so a ferroelectric is calculated unpolarised. The superlattice's free planes can polarise. In five junctions with a titanate, barring their moves in the plane changed the r²SCAN line-up by up to 0.05 eV. Relaxed in the DFT code's r²SCAN, eleven alloys' lattice constants lay from 0.1% below to 0.8% above the interpolated ones, so an alloy's strains can be out by that much. Two B cations in equal amounts are in rock-salt order, whose gap may be far from a random alloy's. The layers share an AO plane at one interface and a BO₂ plane at the other, and the barriers are the mean of the two. Those planes leave no charge even where the cations' valences differ, so any electron gas is left out.", "definitions": "The barrier for electrons is the second layer's conduction edge less the first's, and that for holes is the first's valence edge less the second's. Of the four methods, the last is the result, and the only one that the check against measurements speaks of. The substrate only sets the lattice in the plane. Strain is positive under tension, against a lattice that in an alloy is interpolated linearly between calculated ones.", "barriers_from_the_first_layer_into_the_second_eV": {"r²SCAN": {"electrons": 0.45, "holes": -0.637}, "HSE06": {"electrons": 0.693, "holes": -0.944}, "dielectric-dependent hybrid": {"electrons": 0.481, "holes": -1.031}, "that hybrid with spin–orbit coupling": {"electrons": 0.484, "holes": -1.018}}, "calculated_alignment": "staggered (type II)", "layers": [{"material": "KNbO₃", "is_an_ordered_model_of_an_alloy": false, "strains_along_the_cell_vectors_in_the_plane_percent": [-0.16, -0.16], "principal_strains_in_the_plane_percent": [-0.16, -0.16], "strain_along_the_growth_percent": 0.06, "mean_bonds_A": {"Nb–O": 1.996}, "mean_B_O_B_angles_degrees": {"in the plane": 180.0, "across the plane": 180.0}, "electronic_permittivity_r2scan": 5.73, "share_of_exact_exchange": 0.175, "orbitals_of_the_edges_r2scan": {"valence": {"O 2p": 1.0}, "conduction": {"Nb 4d": 1.0}}, "gap_eV": {"r²SCAN": 1.952, "HSE06": 2.834, "dielectric-dependent hybrid": 2.947, "that hybrid with spin–orbit coupling": 2.902}, "structure_before_relaxing_A": {"symbols": ["O", "O", "O", "O", "O", "O", "O", "O", "O", "O", "O", "O", "Nb", "Nb", "Nb", "Nb", "K", "K", "K", "K"], "cell": [[5.643, 0.0, 0.0], [0.0, 5.643, 0.0], [0.0, 0.0, 7.999645]], "positions": [[1.269675, 1.551825, -0.20002], [4.091175, 1.269675, 0.20002], [1.551825, 4.373325, -0.20002], [4.373325, 4.091175, 0.20002], [0.28211, 0.0, 1.999911], [2.53939, 2.8215, 1.999911], [1.269675, 1.551825, 4.199842], [4.091175, 1.269675, 3.799803], [1.551825, 4.373325, 4.199842], [4.373325, 4.091175, 3.799803], [-0.28211, 0.0, 5.999734], [3.10361, 2.8215, 5.999734], [0.0, 0.0, 0.0], [2.8215, 2.8215, 0.0], [0.0, 0.0, 3.999823], [2.8215, 2.8215, 3.999823], [2.8215, 0.0, 1.999911], [0.0, 2.8215, 1.999911], [2.8215, 0.0, 5.999734], [0.0, 2.8215, 5.999734]]}, "structure_after_relaxing_A": {"symbols": ["O", "O", "O", "O", "O", "O", "O", "O", "O", "O", "O", "O", "Nb", "Nb", "Nb", "Nb", "K", "K", "K", "K"], "cell": [[5.643, 0.0, 0.0], [0.0, 5.643, 0.0], [0.0, 0.0, 7.997081]], "positions": [[1.410723, 1.410778, 7.997016], [4.232223, 1.410722, 6.5e-05], [1.410777, 4.232278, 7.997016], [4.232277, 4.232222, 6.5e-05], [0.000109, 3e-06, 1.99927], [2.821391, 2.821503, 1.99927], [1.410723, 1.410778, 3.998606], [4.232223, 1.410722, 3.998476], [1.410777, 4.232278, 3.998606], [4.232277, 4.232222, 3.998476], [5.642891, -3e-06, 5.997811], [2.821609, 2.821497, 5.997811], [0.0, 0.0, 0.0], [2.8215, 2.8215, 0.0], [0.0, 0.0, 3.998541], [2.8215, 2.8215, 3.998541], [2.821574, 6e-06, 1.99927], [-7.4e-05, 2.821506, 1.99927], [2.821426, -6e-06, 5.997811], [7.4e-05, 2.821494, 5.997811]]}}, {"material": "PbTiO₃", "is_an_ordered_model_of_an_alloy": false, "strains_along_the_cell_vectors_in_the_plane_percent": [1.42, 1.42], "principal_strains_in_the_plane_percent": [1.42, 1.42], "strain_along_the_growth_percent": -1.2, "mean_bonds_A": {"Ti–O": 1.982}, "mean_B_O_B_angles_degrees": {"in the plane": 173.6, "across the plane": 171.4}, "electronic_permittivity_r2scan": 7.62, "share_of_exact_exchange": 0.131, "orbitals_of_the_edges_r2scan": {"valence": {"O 2p": 0.74, "Pb 6s": 0.259}, "conduction": {"Ti 3d": 0.998}}, "gap_eV": {"r²SCAN": 1.765, "HSE06": 2.583, "dielectric-dependent hybrid": 2.396, "that hybrid with spin–orbit coupling": 2.368}, "structure_before_relaxing_A": {"symbols": ["O", "O", "O", "O", "O", "O", "O", "O", "O", "O", "O", "O", "Ti", "Ti", "Ti", "Ti", "Pb", "Pb", "Pb", "Pb"], "cell": [[5.643, 0.0, 0.0], [0.0, 5.643, 0.0], [0.0, 0.0, 7.802716]], "positions": [[1.269675, 1.551825, -0.19506], [4.091175, 1.269675, 0.19506], [1.551825, 4.373325, -0.19506], [4.373325, 4.091175, 0.19506], [0.282161, 0.0, 1.950679], [2.539339, 2.8215, 1.950679], [1.269675, 1.551825, 4.096418], [4.091175, 1.269675, 3.706298], [1.551825, 4.373325, 4.096418], [4.373325, 4.091175, 3.706298], [-0.282161, 0.0, 5.852037], [3.103661, 2.8215, 5.852037], [0.0, 0.0, 0.0], [2.8215, 2.8215, 0.0], [0.0, 0.0, 3.901358], [2.8215, 2.8215, 3.901358], [2.8215, 0.0, 1.950679], [0.0, 2.8215, 1.950679], [2.8215, 0.0, 5.852037], [0.0, 2.8215, 5.852037]]}, "structure_after_relaxing_A": {"symbols": ["O", "O", "O", "O", "O", "O", "O", "O", "O", "O", "O", "O", "Ti", "Ti", "Ti", "Ti", "Pb", "Pb", "Pb", "Pb"], "cell": [[5.643, 0.0, 0.0], [0.0, 5.643, 0.0], [0.0, 0.0, 7.774371]], "positions": [[1.410413, 1.411057, 7.66237], [4.231913, 1.410443, 0.112001], [1.411087, 4.232557, 7.66237], [4.232587, 4.231943, 0.112001], [0.146662, -0.00026, 1.943593], [2.674838, 2.82124, 1.943593], [1.410413, 1.411057, 3.999187], [4.231913, 1.410443, 3.775184], [1.411087, 4.232557, 3.999187], [4.232587, 4.231943, 3.775184], [5.496338, 0.00026, 5.830778], [2.968162, 2.82176, 5.830778], [0.0, 0.0, 0.0], [2.8215, 2.8215, 0.0], [-0.0, 0.0, 3.887185], [2.8215, 2.8215, 3.887185], [2.840936, 0.000621, 1.943593], [-0.019436, 2.822121, 1.943593], [2.802064, -0.000621, 5.830778], [0.019436, 2.820879, 5.830778]]}}], "superlattice": {"thicknesses_A": {"KNbO₃": 22.0, "PbTiO₃": 25.3}, "atoms_held": [1, 3, 6, 8, 11, 14, 17, 20, 23, 26, 29, 31, 34, 36, 39, 42, 45, 48, 51, 53, 56, 59, 63, 66, 70, 73, 76, 79, 82, 85, 89, 92, 95, 98, 102, 105, 108, 111, 115, 118], "structure_before_relaxing_A": {"symbols": ["O", "O", "O", "O", "O", "O", "O", "O", "O", "O", "O", "O", "O", "O", "O", "O", "O", "O", "O", "O", "O", "O", "O", "O", "O", "O", "O", "O", "O", "O", "O", "O", "O", "Nb", "Nb", "Nb", "Nb", "Nb", "Nb", "Nb", "Nb", "Nb", "Nb", "Nb", "K", "K", "K", "K", "K", "K", "K", "K", "K", "K", "K", "O", "O", "O", "O", "O", "O", "O", "O", "O", "O", "O", "O", "O", "O", "O", "O", "O", "O", "O", "O", "O", "O", "O", "O", "O", "O", "O", "O", "O", "O", "O", "O", "O", "O", "O", "O", "O", "O", "O", "Ti", "Ti", "Ti", "Ti", "Ti", "Ti", "Ti", "Ti", "Ti", "Ti", "Ti", "Ti", "Ti", "Pb", "Pb", "Pb", "Pb", "Pb", "Pb", "Pb", "Pb", "Pb", "Pb", "Pb", "Pb", "Pb"], "cell": [[5.643, 0.0, 0.0], [0.0, 5.643, 0.0], [0.0, 0.0, 47.258678]], "positions": [[1.410723, 1.410778, 47.258613], [1.410723, 1.410778, 7.997016], [1.410723, 1.410778, 15.994097], [4.232223, 1.410722, 7.997146], [4.232223, 1.410722, 15.994227], [1.410777, 4.232278, 47.258613], [1.410777, 4.232278, 7.997016], [1.410777, 4.232278, 15.994097], [4.232277, 4.232222, 7.997146], [4.232277, 4.232222, 15.994227], [0.000109, 3e-06, 1.99927], [0.000109, 3e-06, 9.996351], [0.000109, 3e-06, 17.993432], [2.821391, 2.821503, 1.99927], [2.821391, 2.821503, 9.996351], [2.821391, 2.821503, 17.993432], [1.410723, 1.410778, 3.998606], [1.410723, 1.410778, 11.995687], [1.410723, 1.410778, 19.992768], [4.232223, 1.410722, 3.998476], [4.232223, 1.410722, 11.995557], [4.232223, 1.410722, 19.992638], [1.410777, 4.232278, 3.998606], [1.410777, 4.232278, 11.995687], [1.410777, 4.232278, 19.992768], [4.232277, 4.232222, 3.998476], [4.232277, 4.232222, 11.995557], [4.232277, 4.232222, 19.992638], [5.642891, 5.642997, 5.997811], [5.642891, 5.642997, 13.994892], [2.821609, 2.821497, 5.997811], [2.821609, 2.821497, 13.994892], [2.821609, 2.821497, 21.991973], [-0.0, -0.0, -0.0], [-0.0, -0.0, 7.997081], [-0.0, -0.0, 15.994162], [2.8215, 2.8215, 7.997081], [2.8215, 2.8215, 15.994162], [-0.0, -0.0, 3.998541], [-0.0, -0.0, 11.995622], [-0.0, -0.0, 19.992703], [2.8215, 2.8215, 3.998541], [2.8215, 2.8215, 11.995622], [2.8215, 2.8215, 19.992703], [2.821574, 6e-06, 1.99927], [2.821574, 6e-06, 9.996351], [2.821574, 6e-06, 17.993432], [5.642926, 2.821506, 1.99927], [5.642926, 2.821506, 9.996351], [5.642926, 2.821506, 17.993432], [2.821426, 5.642994, 5.997811], [2.821426, 5.642994, 13.994892], [7.4e-05, 2.821494, 5.997811], [7.4e-05, 2.821494, 13.994892], [7.4e-05, 2.821494, 21.991973], [1.410413, 1.411057, 23.823565], [1.410413, 1.411057, 31.597936], [1.410413, 1.411057, 39.372307], [4.231913, 1.410443, 24.047567], [4.231913, 1.410443, 31.821938], [4.231913, 1.410443, 39.596309], [4.231913, 1.410443, 0.112001], [1.411087, 4.232557, 23.823565], [1.411087, 4.232557, 31.597936], [1.411087, 4.232557, 39.372307], [4.232587, 4.231943, 24.047567], [4.232587, 4.231943, 31.821938], [4.232587, 4.231943, 39.596309], [4.232587, 4.231943, 0.112001], [0.146662, 5.64274, 25.879159], [0.146662, 5.64274, 33.65353], [0.146662, 5.64274, 41.427901], [2.674838, 2.82124, 25.879159], [2.674838, 2.82124, 33.65353], [2.674838, 2.82124, 41.427901], [1.410413, 1.411057, 27.934753], [1.410413, 1.411057, 35.709124], [1.410413, 1.411057, 43.483495], [4.231913, 1.410443, 27.71075], [4.231913, 1.410443, 35.485121], [4.231913, 1.410443, 43.259492], [1.411087, 4.232557, 27.934753], [1.411087, 4.232557, 35.709124], [1.411087, 4.232557, 43.483495], [4.232587, 4.231943, 27.71075], [4.232587, 4.231943, 35.485121], [4.232587, 4.231943, 43.259492], [5.496338, 0.00026, 21.991973], [5.496338, 0.00026, 29.766344], [5.496338, 0.00026, 37.540715], [5.496338, 0.00026, 45.315086], [2.968162, 2.82176, 29.766344], [2.968162, 2.82176, 37.540715], [2.968162, 2.82176, 45.315086], [-0.0, -0.0, 23.935566], [-0.0, -0.0, 31.709937], [-0.0, -0.0, 39.484308], [2.8215, 2.8215, 23.935566], [2.8215, 2.8215, 31.709937], [2.8215, 2.8215, 39.484308], [2.8215, 2.8215, 0.0], [-0.0, -0.0, 27.822751], [-0.0, -0.0, 35.597122], [-0.0, -0.0, 43.371493], [2.8215, 2.8215, 27.822751], [2.8215, 2.8215, 35.597122], [2.8215, 2.8215, 43.371493], [2.840936, 0.000621, 25.879159], [2.840936, 0.000621, 33.65353], [2.840936, 0.000621, 41.427901], [5.623564, 2.822121, 25.879159], [5.623564, 2.822121, 33.65353], [5.623564, 2.822121, 41.427901], [2.802064, 5.642379, 21.991973], [2.802064, 5.642379, 29.766344], [2.802064, 5.642379, 37.540715], [2.802064, 5.642379, 45.315086], [0.019436, 2.820879, 29.766344], [0.019436, 2.820879, 37.540715], [0.019436, 2.820879, 45.315086]]}, "structure_after_relaxing_A": {"symbols": ["O", "O", "O", "O", "O", "O", "O", "O", "O", "O", "O", "O", "O", "O", "O", "O", "O", "O", "O", "O", "O", "O", "O", "O", "O", "O", "O", "O", "O", "O", "O", "O", "O", "Nb", "Nb", "Nb", "Nb", "Nb", "Nb", "Nb", "Nb", "Nb", "Nb", "Nb", "K", "K", "K", "K", "K", "K", "K", "K", "K", "K", "K", "O", "O", "O", "O", "O", "O", "O", "O", "O", "O", "O", "O", "O", "O", "O", "O", "O", "O", "O", "O", "O", "O", "O", "O", "O", "O", "O", "O", "O", "O", "O", "O", "O", "O", "O", "O", "O", "O", "O", "Ti", "Ti", "Ti", "Ti", "Ti", "Ti", "Ti", "Ti", "Ti", "Ti", "Ti", "Ti", "Ti", "Pb", "Pb", "Pb", "Pb", "Pb", "Pb", "Pb", "Pb", "Pb", "Pb", "Pb", "Pb", "Pb"], "cell": [[5.643, 0.0, 0.0], [0.0, 5.643, 0.0], [0.0, 0.0, 47.258678]], "positions": [[1.419928, 1.356383, 47.243656], [1.410723, 1.410778, 7.997016], [1.44661, 1.407164, 15.989802], [4.232223, 1.410722, 7.997146], [4.269663, 1.413743, 15.98928], [1.411588, 4.16452, 47.240749], [1.410777, 4.232278, 7.997016], [1.44585, 4.235809, 15.989919], [4.232277, 4.232222, 7.997146], [4.269274, 4.230553, 15.989743], [0.026566, 5.620712, 2.02207], [0.000109, 3e-06, 9.996351], [-0.002388, 5.644074, 17.985691], [2.823804, 2.823156, 2.021092], [2.821391, 2.821503, 9.996351], [2.820763, 2.822201, 17.979981], [1.438863, 1.41042, 4.012175], [1.410723, 1.410778, 11.995687], [1.375385, 1.416888, 19.977261], [4.27007, 1.41059, 4.005553], [4.232223, 1.410722, 11.995557], [4.187544, 1.399442, 19.975249], [1.441926, 4.238786, 4.019684], [1.410777, 4.232278, 11.995687], [1.375958, 4.229106, 19.977986], [4.266853, 4.238229, 4.014729], [4.232277, 4.232222, 11.995557], [4.188233, 4.245318, 19.974693], [0.012305, 0.001674, 6.006102], [5.642891, 5.642997, 13.994892], [2.835576, 2.819735, 6.009167], [2.821609, 2.821497, 13.994892], [2.809954, 2.821402, 21.946448], [5.636475, 0.119202, 0.09072], [0.0, 0.0, 7.997081], [5.533951, 5.643938, 15.98527], [2.8215, 2.8215, 7.997081], [2.711494, 2.822259, 15.993258], [5.526362, 0.005607, 4.043796], [0.0, 0.0, 11.995622], [0.13009, 0.001884, 19.972388], [2.700206, 2.829108, 3.980784], [2.8215, 2.8215, 11.995622], [2.932803, 2.82354, 19.987423], [2.795854, 0.031351, 2.013644], [2.821574, 6e-06, 9.996351], [2.826071, 0.001472, 17.975314], [5.61086, 2.853255, 2.011306], [5.642926, 2.821506, 9.996351], [5.6415, 2.822932, 17.978478], [2.793817, 0.002463, 6.015629], [2.821426, 5.642994, 13.994892], [5.617783, 2.823359, 6.0153], [7.4e-05, 2.821494, 13.994892], [0.064671, 2.823795, 22.007511], [1.362321, 1.400469, 23.929836], [1.410413, 1.411057, 31.597936], [1.416646, 1.324514, 39.396549], [4.135598, 1.394356, 23.928332], [4.231913, 1.410443, 31.821938], [4.230706, 1.346432, 39.556499], [4.223684, 1.358254, 0.022935], [1.362983, 4.246124, 23.931065], [1.411087, 4.232557, 31.597936], [1.403072, 4.147493, 39.397059], [4.135865, 4.252934, 23.927196], [4.232587, 4.231943, 31.821938], [4.235981, 4.169274, 39.557172], [4.231118, 4.171132, 0.010071], [5.55101, 5.641066, 25.870185], [0.146662, 5.64274, 33.65353], [0.081802, 5.52375, 41.431398], [2.688144, 2.820286, 25.869936], [2.674838, 2.82124, 33.65353], [2.739375, 2.699596, 41.432979], [1.331208, 1.417189, 27.867133], [1.410413, 1.411057, 35.709124], [1.422594, 1.319669, 43.417263], [4.156888, 1.39994, 27.785928], [4.231913, 1.410443, 35.485121], [4.219309, 1.314794, 43.339219], [1.325353, 4.220417, 27.864802], [1.411087, 4.232557, 35.709124], [1.396817, 4.143966, 43.415682], [4.152945, 4.246253, 27.786095], [4.232587, 4.231943, 35.485121], [4.25141, 4.138441, 43.340398], [5.521362, 5.644735, 21.948239], [5.475914, 5.640751, 29.765919], [5.496338, 0.00026, 37.540715], [5.609422, 5.520845, 45.317589], [2.829584, 2.82187, 29.764208], [2.968162, 2.82176, 37.540715], [2.863934, 2.702298, 45.328176], [0.190612, 0.003641, 23.930599], [0.0, 0.0, 31.709937], [5.62609, 0.131321, 39.472526], [2.950751, 2.826367, 23.924524], [2.8215, 2.8215, 31.709937], [2.838322, 2.955388, 39.485769], [2.820204, 2.978841, 0.081203], [0.144241, 0.001966, 27.82655], [0.0, 0.0, 35.597122], [0.001557, 0.149774, 43.360012], [2.990983, 2.824068, 27.819318], [2.8215, 2.8215, 35.597122], [2.818092, 2.979169, 43.400307], [3.102972, 0.009088, 25.874585], [2.840936, 0.000621, 33.65353], [2.806929, 0.275243, 41.429185], [0.277114, 2.830439, 25.857413], [5.623564, 2.822121, 33.65353], [0.016276, 3.087139, 41.430498], [3.067093, 0.005907, 22.137868], [2.986283, 0.004158, 29.763549], [2.802064, 5.642379, 37.540715], [2.81636, 0.278655, 45.310675], [0.216889, 2.825132, 29.774165], [0.019436, 2.820879, 37.540715], [5.630783, 3.074376, 45.317648]]}}, "run_times": ["r²SCAN relaxation of a strained layer in the DFT code, 4 runs (20 atoms): 21 to 30 s each on 16 vCPUs (AMD EPYC, Intel Xeon).", "r²SCAN bands and permittivity of a strained layer in the DFT code, 2 runs (20 atoms): 53 to 64 s each on 16 vCPUs (AMD EPYC, Intel Xeon).", "r²SCAN, HSE06, dielectric-dependent hybrid and spin–orbit levels of a strained layer in the DFT code, 2 runs (20 atoms): 128 to 257 s each on 16 vCPUs (Intel Xeon).", "r²SCAN relaxation of the superlattice (120 atoms): 941 s on 16 vCPUs (Intel Xeon).", "r²SCAN relaxation of the superlattice (120 atoms): 507 s on 16 vCPUs (Intel Xeon)."]}